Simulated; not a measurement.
{"formula": "Cu2SiO3", "space_group": "Cmc2_1", "property": "spontaneous polarisation and its reversal", "method": {"name": "r²SCAN, by the Berry phase along a path from a relaxed non-polar structure, at 0 K", "program": "The DFT code, with our own scripts for that structure, the path, the branch and the barrier", "known_error": "In our tests on 22 ferroelectric phases, the polarisation at 0 K was typically 28% from the one measured at finite temperature and usually too high, by half or more in all five with barriers under 5 meV per atom. At worst it was 6.6 times the measured one in SrBi₂Ta₂O₉ and 3.5 times in Sn₂P₂S₆, or 1.9 and 2.3 times other published values, which we took up only after seeing those misses. No measurement tests the barrier or the field."}, "notes": ["The reference was relaxed with its symmetry held, and is given with its own axes, origin and order of sites.", "The reference is the top of the path. Another route could be easier.", "References were sought only in the crystal's primitive cell. An antipolar order that needs a larger cell wasn't tried, and could lie far lower, even below the crystal.", "The remaining notes are on the crystal's structure and ground state.", "r²SCAN binds monovalent Cu in oxides too weakly against divalent Cu and the metal, by about 0.1 eV for each Cu atom in our test against measurement. So it makes Cu₂O unstable against CuO and Cu, though the real one is stable.", "r²SCAN puts Cu's and Ag's filled d levels too high, so such a compound's gap is typically 0.8 to 1.5 eV too narrow, and can close."], "caution": "Some of these results are doubtful; see the notes after them.", "structure": {"cell": {"a": 10.842, "b": 5.227, "c": 5.051}, "sites": [["Cu", "8b", 0.2375, 0.0981, 0], ["Si", "4a", 0, 0.33, 0.5555], ["O", "4a", 0, 0.4152, 0.8668], ["O", "8b", 0.126, 0.1753, 0.4935]], "relaxed_in": "r²SCAN", "starting_structure": "a calculated one from the Open Quantum Materials Database"}, "values": {"spontaneous_polarisation_μC_per_cm2": 0, "switching_barrier_upper_bound_meV_per_atom": 9.9, "polar_well_depth_upper_bound_meV_per_atom": 9.9, "ideal_switching_field_upper_bound_MV_per_cm": null, "reference_band_gap_eV": 1.76, "reference_energy_above_the_crystal_meV_per_atom": 9.9, "reference_structure": {"space_group": "Cmcm", "cell": {"a": 10.854, "b": 5.158, "c": 5.301}, "sites": [["Cu", "8g", 0.2386, 0.3823, 0.25], ["Si", "4c", 0, 0.8201, 0.25], ["O", "4a", 0, 0, 0], ["O", "8g", 0.1261, 0.6529, 0.25]]}}, "ground_state": {"method": "r²SCAN", "program": "dft", "energy_above_hull_meV_per_atom": 149, "magnetic_order": "none"}, "notes_on_the_results": {"notes": ["The polarisation is under 0.3 μC/cm², which the calculation doesn't resolve, and is given as 0. The polarisation is the change from the reference, a non-polar structure halfway to the reversed crystal, on the one branch that the Berry phase follows over 6 points of a path from there to the crystal, which are interpolated and not relaxed. It is the charge that this route carries, and one that moves other atoms, or turns whole molecules, can give another size or the opposite sign.", "No switching field is given, since the polarisation is under 1 μC/cm².", "The path has a gap at every point that was calculated.", "The search went on to far references, which take a large shear, or a shift of over 1.2 Å for some atom or 0.56 Å as a root mean square, but any that DFT was given couldn't be relaxed, or changed too far as it relaxed.", "The remaining notes are on the crystal's structure and ground state.", "The crystal's relaxation moved far from the starting structure."]}, "run_times": {"this_property": ["r²SCAN relaxation, 2 runs (12 atoms, 96 k-points): 18 s (8 steps) and 32 s (19 steps) on 4 vCPUs (AMD EPYC).", "r²SCAN relaxation, 3 runs (12 atoms): from 11 s (288 k-points, 5 steps) to 21 s (72 k-points, 19 steps) on 16 vCPUs (AMD EPYC), summing to 43 s.", "r²SCAN single point, 2 runs (12 atoms): 14 s (300 k-points) and 23 s (660 k-points) on 4 vCPUs (AMD EPYC).", "r²SCAN single point (12 atoms, 280 k-points): 12 s on 16 vCPUs (AMD EPYC).", "r²SCAN single point with band energies, 3 runs (12 atoms, 72 k-points): from 9 s (bands at 9 k-points) to 18 s (bands at 85 k-points) on 4 vCPUs (AMD EPYC), summing to 36 s.", "r²SCAN single point with Berry-phase polarisation, 6 runs (12 atoms, 7×7×7 k-mesh): 17 to 22 s each on 4 vCPUs (AMD EPYC), summing to 2.1 min.", "Together these used 31 vCPU-minutes."]}}